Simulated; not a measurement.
{"formula": "Cs2Y2UTe6", "space_group": "C2/m", "property": "electric field gradients and quadrupole couplings", "method": {"name": "r²SCAN+rVV10", "program": "dft", "known_error": "In our tests on 74 crystals, none a known magnet or with a U, 83 quadrupole couplings lay typically 10% from the measured ones, but small ones can be far off, and in four salts with nearly degenerate d orbitals Fe's Mössbauer splittings were mostly 1.6 to 3 times too large."}, "notes": ["The gradients are for atoms at rest. Vzz is the tensor's principal value of largest size. A coupling is the size of eQVzz/h, for the isotope's tabulated quadrupole moment Q (Stone, IAEA, INDC(NDS)-0833, 2021). A site's number counts its element's sites in the structure's order.", "Spin–orbit coupling is left out, which can move the gradients at and beside U and Te. In our tests it moved some heavy elements' by next to nothing, and Bi's in Bi₂Se₃ by over half.", "The gradients are those of the magnetic state, whose order, uneven filling of the orbitals or slight distortion can give a site a gradient or an asymmetry that the structure's symmetry forbids. Where it makes a site's atoms differ, the largest is given. An NQR line leaves out the hyperfine field of that order, which would split it.", "The remaining notes are on the crystal's structure and ground state.", "A partly filled 5f shell has several states in r²SCAN, and a calculation can end in one that is up to 0.1 eV per atom above the lowest, with another gap and another ranking of the magnetic orders.", "The ground state's moments on uranium are the spins alone, without the orbital moments that spin–orbit coupling brings. The real moments on uranium, and their order, may be quite different, or they may vanish.", "With moments on an open 5f shell, the gap in r²SCAN+rVV10 was typically one to two thirds of HSE06's in our tests, both without spin–orbit coupling, which may narrow them.", "With spin–orbit coupling a gap in r²SCAN+rVV10 is usually too narrow, so it needn't be nearer the real one than the gap without.", "r²SCAN+rVV10 can choose the wrong magnetic order, or give one to a crystal that really has none."], "caution": "The crystal's structure or ground state is in some doubt; see the notes after the results.", "structure": {"cell": {"a": 7.636, "b": 13.242, "c": 9.448, "beta": 105.78}, "sites": [["Cs", "4g", 0, 0.1668, 0], ["Y", "4h", 0, 0.3324, 0.5], ["U", "2c", 0, 0, 0.5], ["Te", "4i", 0.2692, 0, 0.309], ["Te", "8j", 0.2318, 0.1645, 0.6922]], "relaxed_in": "r²SCAN+rVV10", "starting_structure": "a calculated one from the Alexandria database"}, "values": {"sites": {"Cs": {"Vzz_1e21_V_per_m2": -8.44, "asymmetry": 0.02, "Vzz_axis": "at 42° to its shortest bond (to Te)", "isotope": "133Cs", "quadrupole_coupling_size_MHz": 0.7, "highest_NQR_line_MHz": 0.15}, "Y": {"Vzz_1e21_V_per_m2": 0.134, "asymmetry": 0.47}, "U": {"Vzz_1e21_V_per_m2": null}, "Te1": {"Vzz_1e21_V_per_m2": -2.98, "asymmetry": 0.5}, "Te2": {"Vzz_1e21_V_per_m2": -3.62, "asymmetry": 0.29}}}, "ground_state": {"method": "r²SCAN+rVV10", "program": "dft", "energy_above_hull_meV_per_atom": 25, "magnetic_order": "antiferromagnetic"}, "notes_on_the_results": {"notes": ["In 10²¹ V/m², Vzz comes out as +6.43 (asymmetry 0.03) at U. That isn't given as a value, since the f shell may be partly filled, and this calculation can't be relied on for which of its orbitals are filled.", "The remaining notes are on the crystal's structure and ground state.", "The ground state's band edges weren't searched for again with spin–orbit coupling, so its gap with that may be too wide."]}, "run_times": {"this_property": ["r²SCAN+rVV10 single point with electric field gradients (22 atoms, 48 k-points, spin-polarised): 5.3 min on 16 vCPUs (Intel Xeon)."]}}